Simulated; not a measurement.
{"formula": "CdAl2Te4", "space_group": "I-4", "property": "point defect", "of": {"defect": "Te on Cd's site"}, "method": {"name": "HSE06 supercell at one k-point, with the atoms held where r²SCAN+rVV10 left them after a search in PBEsol, and corrected for its size", "program": "VASP 6.6.1, with our DFT code for the band gap and the permittivities, and pydefect 0.10.1 for the correction"}, "notes": ["Charges from +4 to −2 were calculated, in a supercell of 56 atoms whose images lie 12.4 Å apart. There, at one mean-value k-point, away from Γ, VASP relaxed 28 defect structures with PBEsol, and then, with r²SCAN+rVV10, the best at each charge that the defect held. A relaxation stops, often at its first step in the second functional, once it is predicted to gain under 4 meV more in the first or 8 meV in the second, and that gain is counted. One that runs out of steps may have up to 50 meV left. The size correction (after Kumagai and Oba) uses a static permittivity of 9.5 to 9.6 by axis.", "Only the nearest neighbours are listed, so longer bonds may be left out.", "The remaining notes are on the crystal's structure and ground state.", "The gap in r²SCAN+rVV10 is typically 20 to 30% too narrow, by our tests.", "With spin–orbit coupling a gap in r²SCAN+rVV10 is usually too narrow, so it needn't be nearer the real one than the gap without."], "caution": "Some of these results are doubtful; see the notes after them.", "values": {"host_band_gap_eV": 2.57, "stable_charges": [2, 1, 0, -2], "further_charges_may_be_stable": true, "transition_levels": [{"charges": "+2/+1", "above_valence_band_eV": 0.2, "below_conduction_band_eV": 2.37}, {"charges": "+1/0", "above_valence_band_eV": 0.59, "below_conduction_band_eV": 1.98}, {"charges": "0/-2", "above_valence_band_eV": 1.63, "below_conduction_band_eV": 0.94}]}, "structure": {"cell": {"a": 6.193, "c": 11.782}, "sites": [["Cd", "2a", 0, 0, 0], ["Al", "2b", 0, 0, 0.5], ["Al", "2c", 0, 0.5, 0.25], ["Te", "8g", 0.2261, 0.2455, 0.6378]], "relaxed_in": "r²SCAN+rVV10", "starting_structure": "a calculated one from the Materials Project"}, "ground_state": {"method": "r²SCAN+rVV10", "program": "our DFT code", "energy_above_hull_meV_per_atom": 0, "magnetic_order": "none"}, "notes_on_the_results": {"notes": ["VASP then ran HSE06 on five of the defect's structures and on the perfect cell, with the atoms held. Those are the states that were stable in r²SCAN or might become so, and the hybrid hasn't tested any other charge. The valence-band top is the perfect cell's highest level, moved by r²SCAN's step from its k-point to the true top, and the gap of 2.6 eV is HSE06's by our DFT code. These values leave out spin–orbit coupling, which narrows the ground state's gap by 0.26 eV.", "As the Fermi level rises through the gap, the defect's charge goes from +2 to +1, then 0, then −2. (+2/+1) lies 0.20 eV above the valence-band top and 2.37 eV below the conduction-band bottom. (+1/0) lies 0.59 eV above the valence-band top and 1.98 eV below the conduction-band bottom. (0/−2) lies 1.63 eV above the valence-band top and 0.94 eV below the conduction-band bottom. It takes more than one electron at once, but there the charge −1 lies 0.05 eV higher, so near that a negative U isn't shown.", "Counting from the valence-band top, the study from r²SCAN+rVV10's energies, in the same gap, has (+2/+1) at 0.24 eV; (+1/0) at 0.72 eV; (0/−2) at 1.60 eV.", "At a charge of +2, it has 4 Te at 2.95 to 3.02 Å, where Cd had 4 Te at 2.83 Å. At a charge of +1, with one unpaired electron and 85% of the atoms' spin on two Te, it has 4 Te at 2.90 to 3.46 Å, where Cd had 4 Te at 2.83 Å, and lies 0.7 Å off the site. At a charge of 0, it has 3 Te at 2.86 to 2.95 Å, where Cd had 4 Te at 2.83 Å (of which 1 Te is now 3.73 Å away), and lies 0.9 Å off the site. At a charge of −2, it has 2 Al at 2.74 to 2.89 Å and 2 Te at 2.85 to 3.05 Å, where Cd had 4 Te at 2.83 Å (of which 2 Te are now 3.77 to 3.81 Å away), and lies 1.5 Å off the site, and one Te atom has moved 1.0 Å away from the defect's site, and two Te have formed a bond of 3.30 Å.", "That near the valence-band top, and at so high a charge, (+2/+1) may not lie in the gap at all, given the error of the correction for the cell's size.", "HSE06 often makes so wide a gap too narrow, by a few tenths of an eV or, in the widest, by over 2 eV, so levels may lie further from one edge or both than is given, and one just inside the true gap may be missed."], "on_the_method": {"known_error": "This sort of defect wasn't checked systematically, but donors' levels deeper than 0.1 eV were 0.3 eV from measured ones on average, and anion vacancies' 0.5 eV."}}, "run_times": {"this_property": ["Our DFT code, r²SCAN single point, 2 runs (7 atoms): 9 s (4×4×4 k-mesh) and 17 s (200 k-points) on 4 vCPUs (AMD EPYC).", "Our DFT code, r²SCAN single point with band energies, 2 runs (7 atoms, 4×4×4 k-mesh): 11 s (bands at 26 k-points) and 18 s (bands at 62 k-points) on 4 vCPUs (AMD EPYC).", "Our DFT code, HSE06 single point with band energies (7 atoms, 4×4×4 k-mesh, bands at 2 k-points): 56 s on 16 vCPUs (AMD EPYC).", "Our DFT code, r²SCAN single point with band energies (7 atoms, 75 k-points, bands at 4 k-points): 9 s on 4 vCPUs (Intel Xeon 6975P-C).", "Our DFT code, r²SCAN DFPT Γ-point phonons, permittivity and Born charges with their ground state (7 atoms, 75 k-points, 7×7×7 k-mesh for the density and further k-points of its own for the field's response): 2.2 min on 4 vCPUs (AMD EPYC 9R45).", "pydefect, finite-size charge corrections, 30 runs: 2 to 4 s each on 4 vCPUs, summing to 70 s.", "Its runs, timed or not, include those on the perfect crystal, and the semilocal search for the defect's structures."]}}